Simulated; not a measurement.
{"formula": "Sr3Ag3Sn8", "space_group": "C2/m", "property": "Mössbauer parameters", "of": {"nucleus": "119Sn"}, "method": {"name": "r²SCAN", "program": "dft", "known_error": "In our tests its isomer shifts missed 27 measured ones by 0.12 mm/s on average, and its splittings were typically a quarter off, and too large for tin(II)."}, "notes": ["The parameters are for atoms at rest. Velocities are for the γ ray of 23.87 keV. The splitting has the sign of eQVzz, for the excited level's tabulated quadrupole moment Q of −132 mb (Stone, IAEA, INDC(NDS)-0833, 2021). A site's number counts its element's sites in the structure's order.", "The isomer shift is against CaSnO₃ or SnO₂, from the density at the nucleus by a straight line that is fitted to the measured shifts of 27 sites. How well it ranks similar crystals hasn't been tested.", "Spin–orbit coupling is left out, which can move the gradients at and beside Sn. In our tests it moved some heavy elements' by next to nothing, and Bi's in Bi₂Se₃ by over half.", "Where the asymmetry is near 1, the signs and Vzz's axis say little.", "The remaining notes are on the crystal's structure and ground state.", "r²SCAN puts grey tin, the reference for Sn, about 0.1 eV per atom too far below white tin, the metal (against the real difference in Mehl et al., arXiv:2010.07168). So a metal's formation energy can be about 0.1 eV too high for each Sn atom, as our fit to measured intermetallics also finds, with a wide scatter. That changes its energy above the hull only where elemental Sn is a competing phase."], "structure": {"cell": {"a": 17.524, "b": 5.042, "c": 10.525, "beta": 125.02}, "sites": [["Sr", "2a", 0, 0, 0], ["Sr", "4i", 0.3004, 0, 0.3113], ["Ag", "2c", 0, 0, 0.5], ["Ag", "4i", 0.3387, 0, 0.6915], ["Sn", "4i", 0.1415, 0, 0.4212], ["Sn", "4i", 0.1519, 0, 0.8735], ["Sn", "4i", 0.3505, 0, 0.9668], ["Sn", "4i", 0.499, 0, 0.3132]], "relaxed_in": "r²SCAN", "starting_structure": "a calculated one from the Alexandria database"}, "values": {"sites": {"Sn1": {"isomer_shift_mm_per_s": 2.21, "quadrupole_splitting_mm_per_s": 1.27, "Vzz_1e21_V_per_m2": -15.2, "asymmetry": 0.25, "Vzz_axis": "at 63° to its shortest bond (to Ag)"}, "Sn2": {"isomer_shift_mm_per_s": 2.6, "quadrupole_splitting_mm_per_s": 1.08, "Vzz_1e21_V_per_m2": -13.0, "asymmetry": 0.03, "Vzz_axis": "at 64° to its shortest bond (to Sn)"}, "Sn3": {"isomer_shift_mm_per_s": 2.13, "quadrupole_splitting_mm_per_s": 0.37, "Vzz_1e21_V_per_m2": -4.38, "asymmetry": 0.31, "Vzz_axis": "at 26° to its shortest bond (to Ag)"}, "Sn4": {"isomer_shift_mm_per_s": 2.65, "quadrupole_splitting_mm_per_s": 0.98, "Vzz_1e21_V_per_m2": -10.7, "asymmetry": 0.81, "Vzz_axis": "at 18° to its shortest bond (to Ag)"}}, "mean_isomer_shift_mm_per_s": 2.4}, "ground_state": {"method": "r²SCAN", "program": "dft", "energy_above_hull_meV_per_atom": 68, "magnetic_order": "none"}, "notes_on_the_results": {"notes": ["By Löwdin's projections, Sn1's valence shell holds 1.51 s and 2.99 p electrons, of which the p orbital along the axis of Vzz holds 1.16 electrons, and the two across it 0.91 each on average; Sn2's valence shell holds 1.54 s and 2.52 p electrons, of which the p orbital along the axis of Vzz holds 0.97 electrons, and the two across it 0.78 each on average; Sn4's valence shell holds 1.59 s and 2.59 p electrons, of which the p orbital along the axis of Vzz holds 1.00 electrons, and the two across it 0.80 each on average. These counts move charge from anions to cations, so they compare only between sites with like neighbours, and to about 0.03 electron. In our tests such counts followed large changes of a gradient, but not always those of about 10%. In a few test crystals an s electron was worth about +3.6 mm/s of shift, and a p electron −0.4."]}, "run_times": {"this_property": ["r²SCAN single point with electric field gradients, 2 runs (14 atoms): 14 s (240 k-points) and 31 s (540 k-points) on 16 vCPUs (AMD EPYC).", "r²SCAN single point (14 atoms, 240 k-points): 24 s on 16 vCPUs (AMD EPYC).", "Together these used 18 vCPU-minutes."]}}